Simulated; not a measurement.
{"formula": "Ti2SnO6", "space_group": "P-31m", "property": "shifts of the vibrations at Γ with pressure", "method": {"name": "harmonic modes at Γ, from force constants by perturbation theory in r²SCAN, in cells with 2% less and more volume, with the shape and atoms relaxed", "program": "The DFT code, with our own scripts for the modes and their slopes", "known_error": "In our tests on 14 insulators without moments, half of 62 measured slopes, all under 10 cm⁻¹ per GPa, were met within 0.4, and nine in ten within 1.1."}, "notes": ["A Grüneisen parameter is −d ln ν/d ln V, and a slope is that times the frequency over the bulk modulus, both at zero pressure and 0 K.", "A line whose frequency is imaginary or zero is given no shift.", "Polar modes are taken at their transverse frequencies.", "A negative frequency is an imaginary one.", "The values leave out spin–orbit coupling.", "The remaining notes are on the crystal's structure and ground state.", "The gap in r²SCAN is typically 20 to 30% too narrow, by our tests."], "caution": "Some of these results are doubtful; see the notes after them.", "structure": {"cell": {"a": 5.012, "c": 4.449}, "sites": [["Ti", "2c", "1/3", "2/3", 0], ["Sn", "1b", 0, 0, 0.5], ["O", "6k", 0.3435, 0, 0.2356]], "relaxed_in": "r²SCAN", "starting_structure": "a calculated one from the Alexandria database"}, "values": {"highest_mode_slope_cm-1_per_GPa": null, "highest_mode_gruneisen_parameter": null, "least_gruneisen_parameter_of_modes_from_50_cm-1": null, "modes": [{"frequency_cm-1": -28, "symmetry": "A2g", "allowed_in": "neither Raman nor infrared", "gruneisen_parameter": null, "slope_cm-1_per_GPa": null, "kinetic_energy_and_motion": "Ti 100%"}, {"frequency_cm-1": 199, "symmetry": "A2u", "allowed_in": "infrared", "gruneisen_parameter": null, "slope_cm-1_per_GPa": null, "kinetic_energy_and_motion": "O 52%, Sn 46%"}, {"frequency_cm-1": 216, "symmetry": "Eu", "allowed_in": "infrared", "gruneisen_parameter": null, "slope_cm-1_per_GPa": null, "kinetic_energy_and_motion": "O 61%, Ti 38%; stretches Ti–O"}, {"frequency_cm-1": 256, "symmetry": "Eu", "allowed_in": "infrared", "gruneisen_parameter": null, "slope_cm-1_per_GPa": null, "kinetic_energy_and_motion": "Sn 60%, Ti 28%"}, {"frequency_cm-1": 298, "symmetry": "Eg", "allowed_in": "Raman", "gruneisen_parameter": null, "slope_cm-1_per_GPa": null, "kinetic_energy_and_motion": "O 91%"}, {"frequency_cm-1": 382, "symmetry": "A2u", "allowed_in": "infrared", "gruneisen_parameter": null, "slope_cm-1_per_GPa": null, "kinetic_energy_and_motion": "O 46%, Ti 37%, Sn 16%"}, {"frequency_cm-1": 408, "symmetry": "A2g", "allowed_in": "neither Raman nor infrared", "gruneisen_parameter": null, "slope_cm-1_per_GPa": null, "kinetic_energy_and_motion": "O 100%; stretches Ti–O"}, {"frequency_cm-1": 421, "symmetry": "Eu", "allowed_in": "infrared", "gruneisen_parameter": null, "slope_cm-1_per_GPa": null, "kinetic_energy_and_motion": "O 99%"}, {"frequency_cm-1": 428, "symmetry": "Eg", "allowed_in": "Raman", "gruneisen_parameter": null, "slope_cm-1_per_GPa": null, "kinetic_energy_and_motion": "Ti 89%"}, {"frequency_cm-1": 447, "symmetry": "A1g", "allowed_in": "Raman", "gruneisen_parameter": null, "slope_cm-1_per_GPa": null, "kinetic_energy_and_motion": "O 100%"}, {"frequency_cm-1": 466, "symmetry": "Eg", "allowed_in": "Raman", "gruneisen_parameter": null, "slope_cm-1_per_GPa": null, "kinetic_energy_and_motion": "O 99%; stretches Ti–O"}, {"frequency_cm-1": 537, "symmetry": "A2u", "allowed_in": "infrared", "gruneisen_parameter": null, "slope_cm-1_per_GPa": null, "kinetic_energy_and_motion": "O 70%, Ti 30%; stretches Ti–O"}, {"frequency_cm-1": 557, "symmetry": "Eg", "allowed_in": "Raman", "gruneisen_parameter": null, "slope_cm-1_per_GPa": null, "kinetic_energy_and_motion": "O 100%; stretches Sn–O and Ti–O"}, {"frequency_cm-1": 583, "symmetry": "Eu", "allowed_in": "infrared", "gruneisen_parameter": null, "slope_cm-1_per_GPa": null, "kinetic_energy_and_motion": "O 98%; stretches Sn–O and Ti–O"}, {"frequency_cm-1": 644, "symmetry": "A1u", "allowed_in": "neither Raman nor infrared", "gruneisen_parameter": null, "slope_cm-1_per_GPa": null, "kinetic_energy_and_motion": "O 100%; stretches Ti–O"}, {"frequency_cm-1": 743, "symmetry": "A1g", "allowed_in": "Raman", "gruneisen_parameter": null, "slope_cm-1_per_GPa": null, "kinetic_energy_and_motion": "O 100%; stretches Sn–O and Ti–O"}], "bulk_modulus_GPa": 219, "percent_change_of_axes_for_1_percent_of_volume": {"a": 0.27, "c": 0.47}}, "ground_state": {"method": "r²SCAN", "program": "dft", "energy_above_hull_meV_per_atom": 45, "magnetic_order": "none"}, "notes_on_the_results": {"notes": ["An imaginary frequency means that in r²SCAN the crystal would distort along that vibration. Moving the atoms along the vibration at 28i cm⁻¹ would lower the space group to P-3.", "No shift counts as a value, since the structure is unstable as calculated.", "Its harmonic spectrum, by frozen waves, has a mode of 27i cm⁻¹ at Γ, so the crystal may distort at 0 K, and all of this is for the undistorted structure."]}, "run_times": {"this_property": ["r²SCAN relaxation in a fixed cell, 5 runs (9 atoms, 576 k-points): from 7 s to 9 s (both of those: 2 steps) on 16 vCPUs (AMD EPYC), summing to 41 s.", "r²SCAN DFPT Γ-point phonons with their ground state, 3 runs (9 atoms, 150 k-points): 12 to 16 s each on 16 vCPUs, summing to 43 s.", "Together these used 22 vCPU-minutes."]}}